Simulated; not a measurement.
{"formula": "Ba2Sc2O5", "space_group": "C2/c", "property": "large polarons", "method": {"name": "r²SCAN, by Fröhlich's model and Feynman's solution of it, from the band masses, the Born charges and the vibrations at Γ", "program": "dft", "known_error": "In our tests on six simple semiconductors and halides, the electrons' coupling lay within 20% of the value that follows from measurements in five (listed by Devreese, arXiv:cond-mat/0004497) and was half of it in CuCl (whose measured phonon we took from memory), and holes, edges of d or f bands and compounds of Pb, Bi or Po weren't tested."}, "notes": ["Masses are in electron masses, at the polar phonons' energy from each band edge, and α is the Fröhlich coupling. The model leaves out short-range forces, which can trap a carrier whatever its α.", "Here k is in the reciprocal vectors of the cell that is given.", "The remaining notes are on the crystal's structure and ground state.", "The gap in r²SCAN is typically 20 to 30% too narrow, by our tests."], "caution": "The crystal's structure or ground state is in some doubt; see the notes after the results.", "structure": {"cell": {"a": 9.441, "b": 8.231, "c": 8.165, "beta": 91.52}, "sites": [["Ba", "8f", 0.2419, 0.4498, 0.3106], ["Sc", "8f", 0.0325, 0.2365, 0.0173], ["O", "4a", 0, 0, 0], ["O", "4c", 0.25, 0.25, 0], ["O", "4e", 0, 0.2841, 0.25], ["O", "8f", 0.1217, 0.3466, 0.5947]], "relaxed_in": "r²SCAN", "starting_structure": "a calculated one from the Materials Project"}, "values": {"electron_frohlich_coupling": 2.99, "electron_polaron_binding_meV": 156, "electron_polaron_mass_m_e": 1.3, "hole_frohlich_coupling": 6.8, "hole_polaron_binding_meV": null, "hole_polaron_mass_m_e": null, "mean_longitudinal_polar_phonon_meV": 50}, "ground_state": {"method": "r²SCAN", "program": "dft", "energy_above_hull_meV_per_atom": 145, "magnetic_order": "none"}, "notes_on_the_results": {"notes": ["ε∞ is 3.70 and ε₀ is 16.4, and 1/ε∞ − 1/ε₀, as a mean over directions, is 0.209. The longitudinal polar modes that screen most lie between 23 and 96 meV. One mean stands for them only roughly.", "Electrons, at Γ: the conductivity mass is 0.67, and α uses ⟨√m⟩² = 0.69. Summed over the polar modes, α is 2.99, and with a mean phonon of 50 meV the length √(ħ/2mω) is 10.5 Å. The polaron is bound by 156 meV, and its mass is 1.3.", "Holes, at a point near k = (0, 0.67, 0): the conductivity mass is 3.1, and α uses ⟨√m⟩² = 3.5. Summed over the polar modes, α is 6.80, and with a mean phonon of 50 meV the length √(ħ/2mω) is 4.7 Å. The polaron is bound by 389 meV, and its mass is 72. With the band's anisotropy, the coupling adds to the polaron's mass, to first order, as α = 9.11 would in a round band. By direction and band, the masses run from about 1.4 to 20 or more, so one mass stands for them only roughly. The polaron's binding and mass count as no value, since so strongly coupled a carrier may well trap itself and hop, which a large polaron's model doesn't describe.", "Each band within 0.12 eV of an edge is calculated out to 0.4 Å⁻¹ from it, and interpolated smoothly between the calculated directions. The conductivity mass is from the carriers' mean squared speed in those bands, by Boltzmann's weights. Their kT is set to two fifths of the phonons' energy, so that a parabolic band's current would be carried at that energy.", "For the coupling and the range of masses, a band is taken as a parabola in each direction, which understates α and the polaron's mass where it flattens further out. Where it doesn't reach the phonons' energy, the parabola is fitted where it comes nearest to that, and is rough. In the coupling, a split-off band counts by its Boltzmann factor at 300 K, or is left out if it's over 0.04 eV away and flat in some direction. A polaron's mass is the conductivity mass times the factor that Feynman's whole solution gives for the ellipsoid that best fits its band.", "The remaining notes are on the crystal's structure and ground state.", "Another structure of this formula, one from the Materials Project in space group Pbam, lies 127 meV per atom below the crystal."]}, "run_times": {"this_property": ["r²SCAN DFPT Γ-point phonons, permittivity and Born charges with their ground state (18 atoms, 32 k-points, further k-points of its own for the field's response): 81 s on 16 vCPUs (Intel Xeon).", "r²SCAN single point with band energies, 2 runs (18 atoms, 32 k-points): 20 s (bands at 105 k-points) and 20 s (bands at 197 k-points) on 16 vCPUs (Intel Xeon).", "r²SCAN single point with band energies (18 atoms, 32 k-points, bands at 1 k-point): 10 s on 4 vCPUs (Intel Xeon).", "Together these used 33 vCPU-minutes."]}}